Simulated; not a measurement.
{"formula": "LiZnPO4", "space_group": "R3", "property": "electric field gradients and quadrupole couplings", "method": {"name": "r²SCAN", "program": "dft", "known_error": "In our tests on 74 crystals, 83 quadrupole couplings of various elements lay typically 10% from the measured ones, and within 25% four times in five, though small ones can be far off."}, "notes": ["The gradients are for atoms at rest. Vzz is the tensor's principal value of largest size. A coupling is the size of eQVzz/h, for the isotope's tabulated quadrupole moment Q (Stone, IAEA, INDC(NDS)-0833, 2021). A site's number counts its element's sites in the structure's order.", "The remaining notes are on the crystal's structure and ground state.", "The gap in r²SCAN is typically 20 to 30% too narrow, by our tests."], "caution": "Some of these results are doubtful; see the notes after them.", "structure": {"cell": {"a": 13.653, "c": 9.088}, "sites": [["Li", "9b", 0.0131, 0.2062, 0], ["Li", "9b", 0.1412, 0.6874, 0.1639], ["Zn", "9b", 0.0194, 0.2131, 0.3324], ["Zn", "9b", 0.1393, 0.6814, 0.4968], ["P", "9b", 0.0124, 0.2103, 0.6667], ["P", "9b", 0.1365, 0.6799, 0.8316], ["O", "9b", 0.006, 0.3197, 0.6659], ["O", "9b", 0.0186, 0.6688, 0.834], ["O", "9b", 0.0716, 0.2035, 0.8069], ["O", "9b", 0.0765, 0.2061, 0.5285], ["O", "9b", 0.1066, 0.214, 0.1644], ["O", "9b", 0.2012, 0.741, 0.6908], ["O", "9b", 0.2043, 0.7445, 0.9692], ["O", "9b", 0.2183, 0.1097, 0.6646]], "relaxed_in": "r²SCAN", "starting_structure": "a measured one from the Crystallography Open Database"}, "values": {"sites": {"Li1": {"Vzz_1e21_V_per_m2": -0.05, "asymmetry": 0.88, "isotope": "7Li", "quadrupole_coupling_size_MHz": 0.049, "highest_NQR_line_MHz": 0.027}, "Li2": {"Vzz_1e21_V_per_m2": 0.088, "asymmetry": 0.84, "isotope": "7Li", "quadrupole_coupling_size_MHz": 0.085, "highest_NQR_line_MHz": 0.047}, "Zn1": {"Vzz_1e21_V_per_m2": 2.82, "asymmetry": 0.88, "Vzz_axis": "at 65° to its shortest bond (to O)", "isotope": "67Zn", "quadrupole_coupling_size_MHz": 8.31, "highest_NQR_line_MHz": 2.24}, "Zn2": {"Vzz_1e21_V_per_m2": -1.86, "asymmetry": 0.77, "Vzz_axis": "at 30° to its shortest bond (to O)", "isotope": "67Zn", "quadrupole_coupling_size_MHz": 5.48, "highest_NQR_line_MHz": 1.51}, "P1": {"Vzz_1e21_V_per_m2": -0.71, "asymmetry": 0.77}, "P2": {"Vzz_1e21_V_per_m2": -0.46, "asymmetry": 0.68}, "O1": {"Vzz_1e21_V_per_m2": 9.77, "asymmetry": 0.47, "isotope": "17O", "quadrupole_coupling_size_MHz": 6.05, "highest_NQR_line_MHz": 1.74}, "O2": {"Vzz_1e21_V_per_m2": 9.9, "asymmetry": 0.46, "isotope": "17O", "quadrupole_coupling_size_MHz": 6.13, "highest_NQR_line_MHz": 1.77}, "O3": {"Vzz_1e21_V_per_m2": 9.69, "asymmetry": 0.44, "isotope": "17O", "quadrupole_coupling_size_MHz": 6.0, "highest_NQR_line_MHz": 1.74}, "O4": {"Vzz_1e21_V_per_m2": 9.32, "asymmetry": 0.61, "isotope": "17O", "quadrupole_coupling_size_MHz": 5.77, "highest_NQR_line_MHz": 1.63}, "O5": {"Vzz_1e21_V_per_m2": 9.51, "asymmetry": 0.58, "isotope": "17O", "quadrupole_coupling_size_MHz": 5.89, "highest_NQR_line_MHz": 1.67}, "O6": {"Vzz_1e21_V_per_m2": 9.48, "asymmetry": 0.54, "isotope": "17O", "quadrupole_coupling_size_MHz": 5.87, "highest_NQR_line_MHz": 1.67}, "O7": {"Vzz_1e21_V_per_m2": 10.2, "asymmetry": 0.4, "isotope": "17O", "quadrupole_coupling_size_MHz": 6.3, "highest_NQR_line_MHz": 1.84}, "O8": {"Vzz_1e21_V_per_m2": 9.7, "asymmetry": 0.5, "isotope": "17O", "quadrupole_coupling_size_MHz": 6.0, "highest_NQR_line_MHz": 1.72}}}, "ground_state": {"method": "r²SCAN", "program": "dft", "energy_above_hull_meV_per_atom": 0, "magnetic_order": "none"}, "notes_on_the_results": {"notes": ["Where the asymmetry is near 1, Vzz's sign and axis say little."]}, "run_times": {"this_property": ["r²SCAN single point with electric field gradients (42 atoms, 100 k-points): 22 s on 16 vCPUs (AMD EPYC)."]}}